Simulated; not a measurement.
{"step": "AlCl3* → AlCl2* + Cl*", "covered_by": "CH2CHCH2*, 3 in the cell, or 2.9 a nm²", "face": "IrAl(110)", "about": "Part of a network of reactions for the thermal atomic layer deposition of IrAl on itself. The slab was cut from the crystal at rev-vdW-DF2's lattice (a = 3.006 Å), and is 6.5 Å thick, with its lowest 50% of atoms held and Al and Ir outermost. In rev-vdW-DF2 it had the lowest surface energy, by only 1 to 3%, of 8 endings of 5 low-index faces that aren't polar, each in its smallest cell, at chemical potentials midway between those of the film's equilibria with its two neighbouring solids. In rev-vdW-DF2's tests of this slab with Cl, CO and an adatom, a finer k-mesh than the energies' moved an energy of adsorption by up to 0.04 eV (2.2%), a wider cell (where the site was the same) by 0.02 eV (1.0%), and more held layers by 0.08 eV (4.1%), where the percentages are of those energies' mean size.", "method": "Plane-wave PAW DFT in our DFT code. rev-vdW-DF2 made the structures and vibrations, from starts that learned potentials proposed, and r²SCAN+rVV10, optB88-vdW and RPBE are single points on those structures. optB88-vdW is close kin to rev-vdW-DF2, so their agreement shows little. RPBE has no dispersion, so it binds large fragments too weakly, to the slab and to each other. A star marks what is adsorbed. Energies are electronic, with no zero-point energy unless they say so. PET-MAD ran with D3 dispersion. The slab is Al32Ir32, with its lowest 32 atoms held, in a cell of 1.02 nm² by 22.5 Å, with a dipole correction. Its k-mesh is 2×2 shifted for structures and 3×3 for energies, which are extrapolated from a Gaussian smearing of 0.2 eV. Each energy had a search for lower electronic states. rev-vdW-DF2's also tested for a magnet, and the other methods have spin only where it found one. In a bond or a structure the slab's atoms are marked (s) and the layer's (l), and z is from the slab's highest atom under the layer alone. Atoms count as bonded within 1.22 times the sum of their covalent radii plus 0.1 Å, and hollows of different stacking aren't told apart. Wavenumbers are with the slab held still, so by the reduced mass the stretch of a bond to one of its atoms is too low, by up to about half where that atom is much the lighter. The layer is held still too, so the stretch of a heavy atom's bond to one of its light atoms can be several times too low. The layer's copies are spectators, and whatever the equation names is added to them. Every structure has that same count, which stay whole on the slab but are arranged anew, and its energy is taken against the layer alone, as its own search arranged it, which needn't be the lowest way. What is added can squeeze the spectators into the rest of a small cell, which can cost more than on a wide face at this coverage. Only a metal atom that is added, bare or in a complex, may bond to spectators, and not if one of its ligands is their like. Any other bond to one counts as another species, and so as another step. Whether such a layer would form, or last at a process's temperature, isn't tested here. Each reactant and product is at its lowest found, in a cell of its own with the whole layer. But AlCl3* was sought by landing the free molecule, so a lower form may lie behind a barrier. A path may pass through such a form, and the values still count from the given one.", "the_layer_alone_in_rev-vdW-DF2": {"copies_by_their_bonds": {"C to 1 Ir (×3)": 3}}, "search": "The learned potential PET-MAD began 18 scans and 40 guesses with the bonds half made, tried tops in 64 further arrangements of the spectators, and refined the lowest. DFT tried 3 of its lowest paths, and a lower one may exist. Moves between sites, of the spectators too, are taken to be faster than the step.", "known_errors": ["Against 15 barriers of small molecules on Ru, Rh, Ir and NiAl, derived from measurements (three are those of functionals that match molecular beams, one of them RPBE), the mean absolute error was 0.41 eV (46% of the mean size) in rev-vdW-DF2, 0.50 (55%) in r²SCAN+rVV10, 0.35 (39%) in optB88-vdW and 0.16 (18%) in RPBE. On average rev-vdW-DF2 put the 7 from the gas 0.56 eV (77%) too low, the 5 splittings on the surface 0.29 eV (31%) too low and the 3 recombinations 0.28 eV (22%) too high. In rev-vdW-DF2, 29 differences between them of over 0.2 eV (0.87 on average) were 58% off, and 86% had the right sign. So rev-vdW-DF2 missed our pass mark (0.2 eV and 25%, with differences under 50% off and 85% right in sign). RPBE met it. Trends between faces are barely tested. No measured case had a halogen, a precursor or a large ligand, or was on Mo or a silicide.", "In all 26 whole reactions that were checked against tabulated enthalpies (of metal halides, carbonyls and RuO₄), all four methods put the way from the gaseous precursor to the film too far uphill, by a mean 1.6 to 1.9 eV a molecule (47% to 57% of the mean size). Their spread doesn't show this error, and how it's shared among the steps is unknown.", "That check is of clean faces. Among spectators only two values were checked, water's binding among O on Ru and CO's barrier to burning among O on Rh (with 0.44 of a layer, against the measured 0.5), and the mean absolute error was 0.18 eV (20% of the mean size) in rev-vdW-DF2, 0.33 (37%) in r²SCAN+rVV10, 0.18 (21%) in optB88-vdW and 0.27 (30%) in RPBE. These are too few for a pass.", "A lower arrangement may exist. A fragment that is no step's reactant has seldom had such a start.", "Of 161 random states and tops on covered faces, a search twice as long from another seed found one lower by over 0.1 eV for 29 (18%), by 1.12 eV at most, and only a higher one for 25. It found one for 1 of the 2 that had none.", "In 14 random cases with no spin in the narrower cells, VASP's r²SCAN+rVV10 gave the saddles' heights over their two ends within 0.008 eV of this program's on average (1.0% of their mean size), and 0.04 eV at worst."], "outcome": "The top is a saddle that was converged on DFT's forces, with a negative curvature along its mode. DFT relaxations from its two sides gave the structures before and after it. Those could stop at 0.05 eV/Å, so either may be a shelf and no true minimum.", "top_above_the_reactants_eV": {"covered": {"rev-vdW-DF2": 0.5, "r²SCAN+rVV10": 0.57, "optB88-vdW": 0.54, "RPBE": 0.59, "range": "0.09 eV, 16% of their mean size (0.07 eV without RPBE)"}, "clean": {"rev-vdW-DF2": 0.26, "r²SCAN+rVV10": 0.16, "optB88-vdW": 0.32, "RPBE": 0.35}}, "top_above_the_free_molecule_eV": {"covered": {"rev-vdW-DF2": -1.98, "r²SCAN+rVV10": -2.25, "optB88-vdW": -1.99, "RPBE": -0.41, "range": "1.84 eV, 111% of their mean size (0.27 eV without RPBE)", "signs": "agree"}, "clean": {"rev-vdW-DF2": -1.82, "r²SCAN+rVV10": -2.14, "optB88-vdW": -1.75, "RPBE": -0.72}}, "rise_of_the_top_from_the_clean_face_eV": {"rev-vdW-DF2": -0.16, "r²SCAN+rVV10": -0.11, "optB88-vdW": -0.23, "RPBE": 0.32, "range": "0.55 eV, 268% of their mean size (0.12 eV without RPBE)", "signs": "differ, but only by RPBE's"}, "entrance": "PET-MAD pressed the molecule through the layer onto the slab and lifted it off in several ways, and DFT relaxed only the highest point of the lowest one or two, with the height of its centre held and springs that keep its bonds from stretching far, which can raise it. A point whose layer then moved by over 0.8 Å is passed over, so the easiest way in may be lower. It lay 4.6 Å from the slab, and at -0.58 eV against the free molecule in rev-vdW-DF2. So no clear barrier over the gas was seen, but the potential may hide one further in. The layer moved by up to 0.6 Å in that relaxation, so a point further in may lie higher.", "rates": {"about": "By transition-state theory, at kT/h over the highest in free energy of the top and the two sides, with no tunnelling, diffusion or count of equivalent paths. Where two fragments meet, a constant is per site, and is to be multiplied by both coverages. The adsorbate's atoms vibrate harmonically on a rigid slab, with imaginary modes and those under 50 cm⁻¹ raised to that, which understates the entropy of what is loosely bound. They leave out the layer's own vibrations and the entropy of its arrangements. The products apart have no energy here, so no rise to them is counted.", "°C": [200, 300, 400], "forward": {"rev-vdW-DF2_zero_point_change_to_the_top_eV": -0.01, "rev-vdW-DF2_prefactor_over_the_top_at_300_°C_per_s": "2.4e+12", "log10_rate_constant_per_s": {"rev-vdW-DF2": [7.1, 8.0, 8.7], "r²SCAN+rVV10": [6.4, 7.4, 8.2], "optB88-vdW": [6.7, 7.7, 8.4], "RPBE": [6.2, 7.3, 8.0], "range": [0.9, 0.7, 0.7], "range_without_RPBE": [0.7, 0.6, 0.5]}}, "from_the_gas": {"about": "Of an ideal gas that is trapped at every collision, and then either leaves or takes this step, on 15 sites a nm². It assumes a free way to where the path begins, which may be a ready hole in the layer, so the real chance may be orders of magnitude lower.", "collisions_per_site_and_s_at_10_Pa": [7000.0, 6400.0, 5900.0], "log10_chance_per_collision_if_the_way_in_is_free": {"rev-vdW-DF2": [0.0, 0.0, 0.0], "r²SCAN+rVV10": [0.0, 0.0, 0.0], "optB88-vdW": [0.0, 0.0, 0.0], "RPBE": [-0.9, -1.4, -1.7], "range": [0.9, 1.4, 1.7], "range_without_RPBE": [0.0, 0.0, 0.0]}}}, "in_rev-vdW-DF2": {"apart": {"AlCl3*": "Al to 1 Ir; Cl to 1 Ir"}, "along_the_path": {"before": {"eV_against_the_top_on_the_structures_mesh": -0.31, "parting_Al1–Cl3_Å": 2.35, "bonded": "Al to 1 Ir; Cl to 1 Ir"}, "top": {"eV_against_the_top_on_the_structures_mesh": 0.0, "parting_Al1–Cl3_Å": 3.52, "bonded": "Al to 2 Al and 2 Ir; Cl to 1 Ir"}, "after": {"eV_against_the_top_on_the_structures_mesh": 0.0, "parting_Al1–Cl3_Å": 3.76, "bonded": "Al to 2 Al and 2 Ir; Cl to 1 Ir"}}, "at_the_top": {"bonds_to_the_slab_Å": {"Al1–Ir(s)": [2.38, 3.01], "Al1–Al(s)": [3.06, 3.08], "Cl3–Ir(s)": [2.46]}, "own_bonds_Å": {"Al1–Cl2": 2.17, "Al1–Cl4": 2.17}, "bader_charge_e": -0.02, "bader_charges_e": {"Al1": 2.13, "Cl2": -0.8, "Cl3": -0.55, "Cl4": -0.8}, "work_function_eV": {"the_layer_alone": 3.97, "with_it": 4.98}, "wavenumbers_cm-1": "44 61 84 107 113 122 132 135 231 236 459 476", "to_the_nearest_spectators_Å": ["Cl2–H(l) 2.45", "Cl4–H(l) 2.48", "Al1–C(l) 2.98"], "structure_Å": "Al1 0.00 0.00 2.05; Cl2 1.25 -1.13 3.41; Cl3 2.19 2.75 2.30; Cl4 -1.61 0.74 3.30; Al(s) -2.13 0.74 -0.02; Al(s) 1.41 -1.76 -0.04; Ir(s) -1.28 -1.80 0.01; Ir(s) 0.46 0.64 -0.20; Ir(s) 2.19 3.12 -0.13; H(l) 3.46 -0.75 2.40; H(l) -2.19 3.01 2.48; C(l) -1.57 -2.54 2.07"}}, "notes": ["On the clean face, the saddle's mode hardly changes the reacting Al–Cl distance, so it's mainly another motion, such as a turn, a slide or an approach to the slab."], "doubts": ["Some of these results are doubtful; see the notes after them."], "notes_on_the_results": {"doubts": ["On a rigid slab the saddle has no imaginary mode, so its lowest one is left out of the rates."]}, "run_times": ["a search for a fragment's layers with the learned potential PET-MAD (144 atoms): 3,051 s on 16 vCPUs (AMD EPYC).", "anneals by molecular dynamics, and relaxations with a learned potential, and not DFT (88 atoms): 95 s on one shared H100.", "relaxations with a learned potential, and not DFT (88 atoms): 2 s on one shared H100.", "rev-vdW-DF2 relaxation of a slab in our DFT code, 5 runs (88 atoms): 91 to 129 s each on 16 vCPUs (AMD EPYC, Intel Xeon).", "rev-vdW-DF2 single point on a slab in our DFT code, with a search for lower electronic states, 4 runs (88 to 92 atoms): 15 to 283 s each on 16 vCPUs (AMD EPYC).", "a search for a fragment's poses with the learned potential PET-MAD (68 atoms): 515 s on 16 vCPUs (AMD EPYC).", "a search for a step's saddles with the learned potential PET-MAD, 2 runs (68 to 92 atoms): 404 to 1,515 s each on 16 vCPUs (Intel Xeon).", "a search for a fragment's poses among spectators with the learned potential PET-MAD (92 atoms): 825 s on 16 vCPUs (Intel Xeon).", "rev-vdW-DF2 search for a saddle and its ends in our DFT code, with the learned potential PET-MAD choosing the steps (92 atoms): 439 s on 16 vCPUs (AMD EPYC).", "r²SCAN+rVV10 single point on a slab in our DFT code, with a search for lower electronic states, 2 runs (88 to 92 atoms): 79 to 100 s each on 16 vCPUs (AMD EPYC).", "optB88-vdW single point on a slab in our DFT code, with a search for lower electronic states, 2 runs (88 to 92 atoms): 37 to 53 s each on 16 vCPUs (AMD EPYC, Intel Xeon).", "RPBE single point on a slab in our DFT code, with a search for lower electronic states, 2 runs (88 to 92 atoms): 54 to 56 s each on 16 vCPUs (Intel Xeon).", "rev-vdW-DF2 force constants of an adsorbate by finite differences in our DFT code (92 atoms): 652 s on 16 vCPUs (Intel Xeon)."]}